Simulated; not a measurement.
{"formula": "Ba6Ca6Mg(CO3)13", "space_group": "R3", "property": "orbital make-up of the electronic states", "method": {"name": "r²SCAN, with Löwdin's projections of the states", "program": "our DFT code", "known_error": "In our tests on 61 crystals, our DFT code and VASP agreed within 0.05 eV on a centre and 1 point on a share nine times in ten, but another choice of orbitals often changes a share by 10 to 60% of itself, and typically moves a centre by 0.1 eV, or by 0.3 for an early metal's d and 0.7 for a metal's p."}, "notes": ["Our DFT code projects the states on free atoms' orbitals, made orthogonal by Löwdin's method, and our own script averages over energy, so counts and shares are approximate.", "A shell's centre is the mean energy of the middle 80% of its filled states, over all its element's atoms, and its marks are the means around their 10% and 90% points. Its count includes its share of the bonds, so a formally empty shell has one too.", "What a shell has below the lowest energy that is counted, as in the 2s bands of N, O and F, is left out, so its count can be short.", "Energies are from the valence-band top, and states are counted down to −12 eV, or −17 for Ba 5p. A shell may have gaps between its marks, so its centre is a mean and needn't be a level. Weight in a distant band can pull a mark far out, and the centre too.", "The shares of the highest filled and the lowest empty state are means over any states that are degenerate with them. Those within 0.3 eV can differ, since a flatter band nearby can outweigh that state.", "The rest of the states lies in shells that aren't named, such as most elements' outer s, or in no orbital, as between the atoms. Most metals' empty p shells aren't projected on, so their neighbours' counts and shares take in part of that weight.", "The empty d shells of Ba and Ca are projected on for the shares, and not for the counts.", "The d shells of Ba and Ca are wide enough to take in part of the neighbours' states, so their weight in the filled states can be too high.", "These states are calculated without spin–orbit coupling, which would split Ba 5p.", "The remaining notes are on the crystal's structure and ground state.", "The gap in r²SCAN is typically 20 to 30% too narrow, by our tests."], "structure": {"cell": {"a": 18.304, "c": 8.646}, "sites": [["Ba", "9b", 0.053, 0.1749, 0], ["Ba", "9b", 0.1812, 0.1267, 0.4033], ["Ca", "9b", -0.0004, 0.579, 0.3449], ["Ca", "9b", 0.0877, 0.3357, 0.393], ["Mg", "3a", 0, 0, 0.6819], ["C", "3a", 0, 0, 0.1645], ["C", "9b", 0.0284, 0.5955, 0.843], ["C", "9b", 0.0515, 0.1807, 0.5534], ["C", "9b", 0.1003, 0.3634, 0.8982], ["C", "9b", 0.1807, 0.1286, 0.8344], ["O", "9b", 0.0028, 0.5188, 0.8794], ["O", "9b", 0.0059, 0.8008, 0.8124], ["O", "9b", 0.0186, 0.7922, 0.1532], ["O", "9b", 0.0214, 0.309, 0.9205], ["O", "9b", 0.0333, 0.103, 0.5381], ["O", "9b", 0.0452, 0.687, 0.153], ["O", "9b", 0.0789, 0.0555, 0.1618], ["O", "9b", 0.0931, 0.5528, 0.1861], ["O", "9b", 0.1046, 0.0675, 0.8184], ["O", "9b", 0.1247, 0.4421, 0.9189], ["O", "9b", 0.1352, 0.4631, 0.2579], ["O", "9b", 0.1529, 0.3391, 0.8652], ["O", "9b", 0.208, 0.4285, 0.5495]], "relaxed_in": "r²SCAN", "starting_structure": "a calculated one from the Materials Project"}, "values": {"filled_shells": {"Ba 5p": {"electrons_per_atom": 6.0, "centre_eV": -10.59, "lower_mark_eV": -10.7, "upper_mark_eV": -9.1}, "C 2p": {"electrons_per_atom": 1.4, "centre_eV": -5.99, "lower_mark_eV": -6.6, "upper_mark_eV": -5.5}, "O 2p": {"electrons_per_atom": 4.9, "centre_eV": -3.17, "lower_mark_eV": -7.1, "upper_mark_eV": -0.8}}, "shares_within_0.3_eV_of_the_valence_band_top_percent": {"O 2p": 97, "Ba 5d": 1, "the rest": 1}, "shares_within_0.3_eV_of_the_conduction_band_bottom_percent": {"C 2p": 41, "O 2p": 24, "Ca 3d": 15, "Ba 5d": 11, "the rest": 9}, "shares_of_the_highest_filled_state_percent": {"O 2p": 98, "Ba 5d": 1, "the rest": 1}, "shares_of_the_lowest_empty_state_percent": {"C 2p": 39, "O 2p": 19, "Ca 3d": 15, "Ba 5d": 13, "the rest": 14}}, "ground_state": {"method": "r²SCAN", "program": "our DFT code", "energy_above_hull_meV_per_atom": 2, "magnetic_order": "none"}, "notes_on_the_results": {"notes": ["The highest energy at which Ba 5p holds most of the states is −10.44 eV, and the next band begins 1.60 eV above that."]}, "run_times": {"this_property": ["Our DFT code, r²SCAN single point with density of states, 2 runs (65 atoms, 4×4×4 k-mesh, 8×8×8 k-mesh for the density of states): 10 to 11 min each on 16 vCPUs (AMD EPYC).", "Of these, the runs added for the analysis of the shells (methods run: r²SCAN) used 2.9 vCPU-hours.", "Of these, the runs added for the analysis of the band edges (methods run: r²SCAN) used 2.7 vCPU-hours.", "A calculation may also rest on runs that weren't added for it."]}}